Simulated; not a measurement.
{"step": "AlH2I* → AlH2* + I*", "face": "θ-CuAl₂(001)", "about": "Part of a network of reactions for the thermal atomic layer deposition of CuAl2 on itself. The slab was cut from the crystal at rev-vdW-DF2's lattice (a = 6.044, c = 4.870 Å), and is 7.1 Å thick, with its lowest 55% of atoms held and Al outermost. In rev-vdW-DF2 it had the lowest surface energy of 29 endings of 9 low-index faces that aren't polar, each in its smallest cell, at chemical potentials midway between those of the film's equilibria with its two neighbouring solids. In rev-vdW-DF2's tests of this slab with Cl, CO and an adatom, a finer k-mesh than the energies' moved an energy of adsorption by up to 0.07 eV (5.8%), a wider cell (where the site was the same) by 0.02 eV (1.8%), and more held layers by 0.10 eV (8.0%), where the percentages are of those energies' mean size. The film is taken to be this form of the crystal, though it may grow in another, or be amorphous.", "method": "Plane-wave PAW DFT in our DFT code. rev-vdW-DF2 made the structures and vibrations, from starts that learned potentials proposed, and r²SCAN+rVV10, optB88-vdW and RPBE are single points on those structures. optB88-vdW is close kin to rev-vdW-DF2, so their agreement shows little, and RPBE has no dispersion, so it binds large fragments too weakly. A star marks what is adsorbed. Each fragment is alone in its cell on a clean face, where a film that grows is crowded and rough. Energies are electronic, with no zero-point energy unless they say so. The slab is Al64Cu24, with its lowest 48 atoms held, in a cell of 1.46 nm² by 25 Å, with a dipole correction. Its k-mesh is 3×3 for structures and 3×3 for energies, which are extrapolated from a Gaussian smearing of 0.2 eV. Each energy had a search for lower electronic states. rev-vdW-DF2's also tested for a magnet, and the other methods have spin only where it found one. Wavenumbers are with the slab held still, so by the reduced mass the stretch of a bond to one of its atoms is too low, by up to about half where that atom is much the lighter. Reactants and products are each at their lowest found, and apart, from runs that aren't among those timed here. Free molecules and solids were relaxed in rev-vdW-DF2 too, in cells and meshes of their own, and each method has one cutoff for them and the slab. Atoms count as bonded within 1.22 times the sum of their covalent radii plus 0.1 Å, and hollows of different stacking aren't told apart.", "search": "The learned potential PET-MAD began 18 scans and 40 guesses with the bonds half made, and refined the lowest, which it also tried at 24 other places. Another learned potential climbed from 32 copies of the lowest tops. DFT tried 4 of the lowest paths, and a lower one may exist. Moves between sites and conformers are taken to be faster than the step. One calculator jumped between all these structures, which is the likely cause of any warning on its trajectory's energy.", "known_errors": ["Against 15 barriers of small molecules on Ru, Rh, Ir and NiAl, derived from measurements (three are those of functionals that match molecular beams, one of them RPBE), the mean absolute error was 0.41 eV (46% of the mean size) in rev-vdW-DF2, 0.50 (55%) in r²SCAN+rVV10, 0.35 (39%) in optB88-vdW and 0.16 (18%) in RPBE. On average rev-vdW-DF2 put the 7 from the gas 0.56 eV (77%) too low, the 5 splittings on the surface 0.29 eV (31%) too low and the 3 recombinations 0.28 eV (22%) too high. In rev-vdW-DF2, 29 differences between them of over 0.2 eV (0.87 on average) were 58% off, and 86% had the right sign. So rev-vdW-DF2 missed our pass mark (0.2 eV and 25%, with differences under 50% off and 85% right in sign). RPBE met it. Trends between faces are barely tested. No measured case had a halogen, a precursor or a large ligand, or was on Mo or a silicide.", "In all 26 whole reactions that were checked against tabulated enthalpies (of metal halides, carbonyls and RuO₄), all four methods put the way from the gaseous precursor to the film too far uphill, by a mean 1.6 to 1.9 eV a molecule (47% to 57% of the mean size). Their spread doesn't show this error, and how it's shared among the steps is unknown.", "A random 162 steps were searched again on PET-MAD alone, about three times as hard and from another seed. In rev-vdW-DF2 its top was over 0.1 eV lower (about 14% of a typical barrier) in 24, and that much higher in 11. Only 10 of the lower ones were converged saddles that lead to the products, and those were at most 0.5 eV lower.", "As a test of the program alone, VASP made r²SCAN+rVV10 single points on the same structures for 1099 steps of smaller fragments without spin. Its barriers differed from our DFT code's by a mean 0.004 eV (0.6% of their mean size), and by at most 0.03."], "outcome": "The top is a saddle that was converged on DFT's forces, with a negative curvature along its mode. DFT relaxations from its two sides gave the structures before and after it. Those could stop at 0.05 eV/Å, so either may be a shelf and no true minimum.", "top_above_the_reactants_eV": {"rev-vdW-DF2": 0.12, "r²SCAN+rVV10": 0.18, "optB88-vdW": 0.01, "RPBE": 0.09, "range": "0.17 eV, of values near zero (0.17 eV without RPBE)"}, "top_above_the_free_molecule_eV": {"rev-vdW-DF2": -1.81, "r²SCAN+rVV10": -1.95, "optB88-vdW": -1.88, "RPBE": -1.23, "range": "0.72 eV, 42% of their mean size (0.14 eV without RPBE)", "signs": "agree"}, "reaction_energy_eV": {"rev-vdW-DF2": -0.06, "r²SCAN+rVV10": -0.12, "optB88-vdW": -0.04, "RPBE": -0.02, "range": "0.10 eV, of values near zero (0.08 eV without RPBE)", "signs": "too near zero to tell"}, "rates": {"about": "By transition-state theory, at kT/h over the highest in free energy of the top and the two sides, with no tunnelling, diffusion or count of equivalent paths. Where two fragments meet, a constant is per site, and is to be multiplied by both coverages. The adsorbate's atoms vibrate harmonically on a rigid slab, with imaginary modes and those under 50 cm⁻¹ raised to that, which understates the entropy of what is loosely bound.", "°C": [200, 300, 400], "forward": {"rev-vdW-DF2_zero_point_change_to_the_top_eV": -0.02, "rev-vdW-DF2_prefactor_over_the_top_at_300_°C_per_s": "3.0e+12", "log10_rate_constant_per_s": {"rev-vdW-DF2": [11.4, 11.6, 11.8], "r²SCAN+rVV10": [10.7, 11.0, 11.3], "optB88-vdW": [12.5, 12.6, 12.6], "RPBE": [11.6, 11.8, 12.0], "range": [1.8, 1.6, 1.3], "range_without_RPBE": [1.8, 1.6, 1.3]}}, "backward": {"rev-vdW-DF2_zero_point_change_to_the_top_eV": -0.01, "rev-vdW-DF2_prefactor_over_the_top_at_300_°C_per_s": "2.4e+12", "log10_rate_constant_per_s": {"rev-vdW-DF2": [10.5, 10.9, 11.1], "r²SCAN+rVV10": [9.2, 9.8, 10.2], "optB88-vdW": [11.9, 12.0, 12.1], "RPBE": [11.1, 11.4, 11.6], "range": [2.7, 2.2, 1.9], "range_without_RPBE": [2.7, 2.2, 1.9]}}, "from_the_gas": {"about": "Of an ideal gas that is trapped at every collision, and then either leaves or takes this step, on 15 sites a nm².", "collisions_per_site_and_s_at_10_Pa": [6500.0, 5900.0, 5400.0], "log10_chance_per_collision": {"rev-vdW-DF2": [0.0, 0.0, 0.0], "r²SCAN+rVV10": [0.0, 0.0, 0.0], "optB88-vdW": [0.0, 0.0, 0.0], "RPBE": [0.0, 0.0, 0.0], "range": [0.0, 0.0, 0.0], "range_without_RPBE": [0.0, 0.0, 0.0]}}}, "in_rev-vdW-DF2": {"apart": {"AlH2I*": "Al to 4 Al and 1 Cu; H to 1 Al (×2); I to 1 Al", "AlH2*": "Al to 4 Al and 1 Cu; H to 1 Al (×2)", "I*": "I to 2 Al"}, "along_the_path": {"before": {"eV_against_the_top_on_the_structures_mesh": -0.09, "parting_Al1–I4_Å": 3.1, "bonded": "Al to 3 Al; H to 1 Al; I to 1 Al"}, "top": {"eV_against_the_top_on_the_structures_mesh": 0.0, "parting_Al1–I4_Å": 3.98, "bonded": "Al to 3 Al; H to 1 Al; I to 1 Al"}, "after": {"eV_against_the_top_on_the_structures_mesh": -0.09, "parting_Al1–I4_Å": 4.7, "bonded": "Al to 3 Al; H to 1 Al; I to 2 Al"}}, "at_the_top": {"bonds_to_the_slab_Å": {"Al1–Al(s)": [2.6, 2.6, 3.0], "H2–Al(s)": [1.73], "I4–Al(s)": [2.64]}, "own_bonds_Å": {"Al1–H2": 1.77, "Al1–H3": 1.59}, "bader_charge_e": -0.59, "bader_charges_e": {"Al1": 1.6, "H2": -0.83, "H3": -0.69, "I4": -0.67}, "work_function_eV": {"clean": 4.06, "with_it": 4.52}, "largest_move_of_a_slab_atom_Å": 0.6, "wavenumbers_cm-1": "19i 19 110 147 199 246 362 434 499 1035 1455 1847", "structure_Å": "Al1 0.00 0.00 2.13; H2 -1.24 -1.24 1.88; H3 0.12 0.12 3.71; I4 2.80 2.80 2.59; Al(s) 1.63 -0.93 0.33; Al(s) -1.67 -1.67 0.27; Al(s) -0.93 1.63 0.33; Al(s) 2.34 2.34 0.03"}}, "notes": ["No barrier was sought between the gas and its adsorbed state."], "run_times": ["a search for a fragment's poses with the learned potential PET-MAD (92 atoms): 172 s on 16 vCPUs (AMD EPYC).", "a search for a step's saddles with the learned potential PET-MAD (92 atoms): 831 s on 16 vCPUs (AMD EPYC).", "rev-vdW-DF2 search for a saddle and its ends in our DFT code, with the learned potential PET-MAD choosing the steps, 2 runs (92 atoms): 542 to 1,128 s each on 16 vCPUs (AMD EPYC).", "rev-vdW-DF2 relaxation of a slab in our DFT code (88 atoms): 45 s on 16 vCPUs (AMD EPYC).", "rev-vdW-DF2 single point on a slab in our DFT code, with a search for lower electronic states, 3 runs (88 to 92 atoms): 29 to 243 s each on 16 vCPUs (AMD EPYC).", "r²SCAN+rVV10 single point on a slab in our DFT code, with a search for lower electronic states, 2 runs (88 to 92 atoms): 112 to 150 s each on 16 vCPUs (AMD EPYC).", "optB88-vdW single point on a slab in our DFT code, with a search for lower electronic states, 2 runs (88 to 92 atoms): 32 to 64 s each on 16 vCPUs (AMD EPYC).", "RPBE single point on a slab in our DFT code, with a search for lower electronic states, 2 runs (88 to 92 atoms): 34 to 48 s each on 16 vCPUs (AMD EPYC).", "searches for saddles and their ends with a learned potential, and not DFT (92 atoms): 16 s on one shared H100.", "rev-vdW-DF2 force constants of an adsorbate by finite differences in our DFT code (92 atoms): 533 s on 16 vCPUs (AMD EPYC)."]}